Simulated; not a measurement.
{"formula": "Ti2Ni", "space_group": "Fd-3m", "property": "phonon-limited electrical resistivity", "method": {"name": "An attempt at harmonic phonons and their coupling to each spin's electrons by linear response in PBEsol, without spin–orbit coupling", "program": "dft", "known_error": "It leaves out magnons and disorder of the spins, and in our tests it gave 0.24 to 0.79 times the measured resistivities of seven magnets that are ordered at 300 K, and Fe's current a polarisation of 21%, against 77% measured in a film (arXiv:2412.20531)."}, "notes": ["It's in PBEsol since the DFT code's linear response in r²SCAN doesn't take magnets."], "caution": "The crystal's structure or ground state is in some doubt; see the notes after the results.", "structure": {"origin_choice": 2, "cell": {"a": 11.24}, "sites": [["Ti", "16c", 0, 0, 0], ["Ti", "48f", 0.4385, 0.125, 0.125], ["Ni", "32e", 0.2165, 0.2165, 0.2165]], "relaxed_in": "r²SCAN", "starting_structure": "a measured one from the Crystallography Open Database"}, "values": {"resistivity_300K_microohm_cm": null}, "ground_state": {"method": "r²SCAN", "program": "dft", "energy_above_hull_meV_per_atom": 0, "magnetic_order": "ferromagnetic", "kind_of_order_is_decided_in_this_method": false}, "notes_on_the_results": {"notes": ["No value is given. PBEsol loses its moments, so the response would be of another state than the ground state's. Either state may be the real one.", "The remaining notes are on the crystal's structure and ground state.", "The magnetic order is undecided, since the lowest states are too close to rank with confidence. DFT often gives a metal weak moments that the real one lacks, so this one's may not be real."]}, "run_times": {"this_property": ["PBEsol single point, 2 runs (24 atoms): 21 s (7×7×7 k-mesh) and 27 s (3×3×3 k-mesh, spin-polarised) on 4 vCPUs (Intel Xeon).", "PBEsol single point (24 atoms, 7×7×7 k-mesh, spin-polarised): 32 s on 16 vCPUs (AMD EPYC).", "PBEsol relaxation (24 atoms, 5×5×5 k-mesh, 7 steps): 49 s on 16 vCPUs (Intel Xeon).", "Together these used 25 vCPU-minutes."]}}